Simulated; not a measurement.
{"property": "binding of a point defect to a dislocation", "host": "GaN", "host_structure": "wurtzite", "dislocation": "perfect basal screw dislocation", "burgers_vector": "1/3⟨11-20⟩, 3.18 Å long", "line": "⟨11-20⟩", "form": "shuffle set, in the middle of a six-membered ring (rings as seen along the line)", "defect": "interstitial N", "series": ["Interstitials at the perfect basal screw dislocation (shuffle set) in GaN, by defect", "Interstitial N at the dislocations of GaN, by dislocation"], "definition": "The defect's energy in the perfect crystal less that at its best place found at the core, each over the same cell without it, so that a positive value means attraction. The defect is defined by the atoms added and removed, and may take any shape. The main value has the Fermi level at the middle of each method's own gap, and on each side the charge that HSE06 makes stable there, among those found. The cores' own bands keep their filling.", "cell": "A periodic cell of 576 atoms, 12.7 Å long along the line, has two straight dislocations of opposite sign. Each lies 16 Å from the nearest other, and the cell was strained to cancel its mean stress, except along the line. They were begun undissociated, and the cell is too small for widely split partials. One dislocation takes the defect.", "method": "Plane-wave PAW DFT in our DFT code, at 0 K, with no vibrations or spin–orbit coupling. Every run has a cutoff of 330 eV (the middle of its fade, and below the program's default for many elements) and Gaussian smearing of 0.01 eV. r²SCAN relaxed the structures, at its own lattice. The values in HSE06 and a dielectric-dependent r²SCAN hybrid (18.4% exact exchange, which is 1/ε∞ in r²SCAN) are single points on those. Each supercell's energy follows our DFT code's search for lower electronic states, magnetic ones included. The reference is a perfect supercell of 576 atoms with the same length along the line. Forces are under 0.02 eV/Å, at the k-point (¼, ¼, ¼). Charged cells have Kumagai and Oba's correction, with r²SCAN's static permittivity (a mean of 9.9), and the two cells are aligned by the potential at the atoms farthest from the cores. A charge counts only where our own test finds its carriers bound to the defect, and not spread through the cell or along a core. A carrier that only a hybrid's own relaxation would trap is missed.", "search": "At the core the learned potential PET-MAD made 96 relaxations, from unlike hollows and other places and from random leaps. At each charge of the main search another learned potential relaxed 76 starts. In 304 more in all, the interstitial had changed places with a near atom. DFT relaxed 27 structures: the lowest of those, and at other charges its own lowest and some with a bond opened. The perfect crystal was searched likewise, with 26 in DFT.", "known_errors": "This kind of calculation missed its small check against measurements. In Si, r²SCAN binds neutral O 44% and neutral B 90% more strongly than measured, and neutral Au 53% more weakly, though measurements average over sites. A weaker check of sites, mostly against images of nitride alloys, passed with 9 of 10: in eight cases in GaN, AlN and diamond (four from one experiment) r²SCAN puts the solute on the observed side of the core, as its size alone would, and in GaN it picks the dislocation that gathers more Al, but not the one that gathers more Mg. Binding energies in other hosts, and the charge levels, are unchecked. In 15 repeats, a cell with 1.8 times the atoms changed r²SCAN's binding by 0.025 eV (3%) on average, and by up to 0.08 eV (20%) for a charged dopant in GaAs. In 5, a longer line changed it by 0.016 eV (1%) on average. In 29 random cases, two searches from different seeds, one twice as wide and neither with exchanges of atoms, gave main values within 0.05 eV in 25. For a vacancy and an interstitial in SiC they differed by 0.6 and 0.7 eV (19 and 66%). In 6 cases the energy at some charge differed by over 0.1 eV, so the other charges and the levels are less sure. On 67 bindings in 14 semiconductors, r²SCAN in VASP differed by 0.024 eV (2%) on average, and at most by 0.18 eV (43%), for Cu in InP. That leaves out five in which VASP ended in another spin state, and those in which it gave no value. In 58 tests of r²SCAN, PBEsol and RPBE on small cells, these settings gave forces within 0.5% of those at 600 eV with the default cores.", "charge": {"at_the_core": 0, "in_the_perfect_crystal": 1}, "binding_energy_eV": {"r²SCAN": 2.63, "HSE06": 2.56, "dielectric-dependent r²SCAN hybrid": 2.57}, "agreement": "All find attraction. They span 0.07 eV, or 3% of their mean size.", "by_charge": {"+3": {"r²SCAN at the core": "1 Ga + 4 N at 0.55–2.17 Å from the defect's middle, 0.0 μB", "r²SCAN in the perfect crystal": "2 N + 1 Ga at 0.97–1.78 Å from the defect's middle, 0.0 μB, and metastable, as freeing carriers to a band gains 0.61 eV"}, "+2": {"r²SCAN at the core": "1 Ga + 4 N at 0.53–2.18 Å from the defect's middle, 1.0 μB", "r²SCAN in the perfect crystal": "a central N with 1 N + 2 Ga at 1.19–2.14 Å, 1.0 μB, and metastable, as freeing carriers to a band gains 0.13 eV"}, "+1": {"r²SCAN at the core": "2 N at 0.55–0.70 Å from the defect's middle, 0.0 μB", "r²SCAN in the perfect crystal": "2 N at 0.62–0.65 Å from the defect's middle, 2.0 μB", "binding_eV": {"r²SCAN": 2.1, "HSE06": 2.11}}, "0": {"r²SCAN at the core": "a central N with 1 N + 2 Ga at 1.34–1.98 Å, 1.0 μB", "r²SCAN in the perfect crystal": "a central N with 1 N + 2 Ga at 1.35–1.89 Å, 1.0 μB", "binding_eV": {"r²SCAN": 2.93, "HSE06": 2.95}}, "−1": {"r²SCAN at the core": "2 N + 1 Ga at 0.66–2.17 Å from the defect's middle, 0.0 μB", "r²SCAN in the perfect crystal": "a central N with 1 N + 2 Ga at 1.44–1.84 Å, 0.0 μB", "binding_eV": {"r²SCAN": 3.71, "HSE06": 3.74}}, "−3": {"r²SCAN at the core": "leaves electrons in a band", "r²SCAN in the perfect crystal": "leaves electrons in a band"}}, "charge_levels": {"about": "Transitions between the charges that count, in eV above the perfect crystal's valence edge, so with no shallow, hydrogen-like ones. HSE06 has only the charges that r²SCAN makes stable in or near its gap, at the core or in the crystal. The core's are given only within the window in which the clean core stays neutral, as judged by the clean array's bands and by opening a bond to trap two carriers, with like trials of one. Here it's narrowed by a deeper trap, which separate runs found by relaxing a guest's charged form without the guest.", "r²SCAN": {"crystal's_gap": 2.37, "in_the_perfect_crystal": {"+1/0": 1.49, "0/−1": 2.05}, "window": [0.16, 2.15], "at_the_core": {"+2/+1": 0.37, "+1/0": 0.66, "0/−1": 1.26}, "binding_eV_with_the_Fermi_level_at_the_window's_ends": [2.31, 3.71]}, "HSE06": {"crystal's_gap": 3.21, "in_the_perfect_crystal": {"+2/+1": 0.32, "+1/0": 2.0, "0/−1": 2.6}, "window": [0.24, 2.98], "at_the_core": {"+3/+2": 0.63, "+2/+1": 1.11, "+1/0": 1.16, "0/−1": 1.81}, "binding_eV_with_the_Fermi_level_at_the_window's_ends": [3.28, 3.74]}}, "by_place": {"about": "r²SCAN's binding at each unlike place that it relaxed, with the charge −1 there and in the perfect crystal. It leaves out 1 where the defect didn't hold that charge or the other dislocation changed, which may be lower.", "columns": ["x from the core's middle (Å)", "y", "the clean site's volume (% over the crystal's)", "nearest atoms", "binding (eV)"], "rows": [[0.8, 1.0, 1.0, "2 N + 1 Ga at 0.66–2.17 Å from the defect's middle", 3.71], [-0.5, -1.5, 1.1, "a central N with 1 N + 2 Ga at 1.45–1.90 Å", 3.57], [-1.8, 0.9, 1.1, "3 N + 3 Ga at 0.51–2.17 Å from the defect's middle", 3.55]]}, "structures_in_r²SCAN": {"about": "Of the main states. Atoms are given in Å from the middle of the defect, with z along the line, and at the core y normal to (0001). The crystal's nearest neighbours are 1.95 Å apart. An interstitial's clean site is the six nearest atoms of the clean cell.", "clean_core": {"period_ang": 3.18, "in_6.37_ang_of_line": {"rings_of_3_4_5_or_7_atoms": {}, "atoms_without_their_four_usual_neighbours": {}}, "shortest_and_longest_bonds_ang": {"Ga–N": [1.9, 2.14]}, "least_and_greatest_bond_angle_deg": [91, 130]}, "at_the_core": {"ang_from_the_core's_middle": 1.3, "clean_site's_Voronoi_volume_percent_over_the_crystal's": 2.0, "electron's_potential_energy_at_the_clean_site_over_the_far_atoms'_eV": -0.16, "nearest_atoms": "a central N with 1 N + 2 Ga at 1.34–1.98 Å", "host_atoms_that_moved_over_0.3_bonds": 1, "moment_added_to_the_cell_muB": 1.0, "atoms": ["N 0.03 -0.06 -0.17", "N -0.08 0.29 1.12", "Ga 1.36 0.71 -1.29", "Ga 0.24 -2.02 -0.32", "Ga -1.50 0.64 -1.59", "Ga -1.87 0.78 1.61", "N -2.69 0.05 0.06", "N 0.28 0.06 -2.80", "Ga 1.23 0.82 2.41", "N 1.24 2.61 -0.73", "N 1.18 -2.45 1.38", "N -1.57 -2.54 -0.88", "Ga -2.55 -1.83 0.60", "N 3.13 0.05 -1.21", "Ga 0.24 3.26 0.93", "N 1.27 -2.56 -1.84", "N -1.63 2.71 1.35"]}, "in_the_perfect_crystal": {"nearest_atoms": "2 N at 0.62–0.65 Å from the defect's middle", "host_atoms_that_moved_over_0.3_bonds": 1, "moment_added_to_the_cell_muB": 2.0, "charge_correction_eV": 0.09, "atoms": ["N 0.51 0.36 0.00", "N -0.54 -0.36 0.00", "Ga 1.09 0.79 -1.81", "Ga 1.09 0.79 1.81", "Ga -0.11 -2.27 0.00", "Ga -2.19 0.69 0.00", "N -0.02 0.03 -3.18", "N -0.02 0.03 3.18", "N 0.89 -2.60 1.60", "N 0.89 -2.60 -1.60", "N -1.87 2.58 0.00", "Ga -0.01 3.22 0.00", "N 2.82 0.02 -1.63", "N 2.82 0.02 1.63", "N 0.92 2.68 1.63", "N 0.92 2.68 -1.63", "N -2.88 0.00 1.64", "N -2.88 0.00 -1.64", "N -1.97 -2.68 0.00"]}}, "run_times": ["r²SCAN relaxation of the host alone in the dipole's cell, with a search for lower electronic states, in our DFT code (576 atoms): 417 s on 32 vCPUs (AMD EPYC).", "a search of a defect's sites and shapes, with the learned potential PET-MAD, 2 runs (576 atoms): 549 to 575 s each on 16 vCPUs (AMD EPYC).", "r²SCAN relaxation of the defect in the dipole's cell, with a search for lower electronic states, in our DFT code, 27 runs (577 atoms): 31 to 151 s each on one H100.", "relaxations with a learned potential, and not DFT, 22 runs (577 atoms): 8 to 47 s each on one shared H100.", "HSE06 single point of the defect in the dipole's cell, with a search for lower electronic states, in our DFT code, 5 runs (577 atoms): 63 to 89 s each on one H100.", "HSE06 single point of the host alone in the dipole's cell, with a search for lower electronic states, in our DFT code (576 atoms): 57 s on one H200.", "r²SCAN relaxation of carriers that the clean core traps, in the dipole's cell, with a search for lower electronic states, in our DFT code, 4 runs (576 atoms): 450 to 2,179 s each on 32 vCPUs (AMD EPYC, Intel Xeon).", "dielectric-dependent r²SCAN hybrid single point of the defect in the dipole's cell, with a search for lower electronic states, in our DFT code (577 atoms): 89 s on one H100.", "dielectric-dependent r²SCAN hybrid single point of the host alone in the dipole's cell, with a search for lower electronic states, in our DFT code (576 atoms): 71 s on one H200.", "r²SCAN relaxation of the host alone in the perfect supercell, with a search for lower electronic states, in our DFT code (576 atoms): 513 s on 32 vCPUs (AMD EPYC).", "r²SCAN relaxation of the defect in the perfect supercell, with a search for lower electronic states, in our DFT code, 26 runs (577 atoms): 30 to 149 s each on one H100.", "HSE06 single point of the defect in the perfect supercell, with a search for lower electronic states, in our DFT code, 5 runs (577 atoms): 65 to 103 s each on one H100.", "HSE06 single point of the host alone in the perfect supercell, with a search for lower electronic states, in our DFT code (576 atoms): 57 s on one H200.", "dielectric-dependent r²SCAN hybrid single point of the defect in the perfect supercell, with a search for lower electronic states, in our DFT code (577 atoms): 82 s on one H100.", "dielectric-dependent r²SCAN hybrid single point of the host alone in the perfect supercell, with a search for lower electronic states, in our DFT code (576 atoms): 70 s on one H200."]}